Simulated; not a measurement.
{"formula": "CdCr2S4", "space_group": "Fd-3m", "property": "magnetic ground state among collinear orders", "method": {"name": "r²SCAN", "program": "dft", "known_error": "On insulators without a U in our tests, it told rightly whether a magnet has a net moment or is an antiferromagnet in 124 of 135, missed measured ordered moments by 0.4 μB on average, and gave an order to 9 of 22 that really have none. Its competing phases and elements may have used one too. Put on one zero, their energies agreed within 0.13 meV per atom in nine of ten, but about one magnetic run in fifty ended in another state."}, "notes": ["The moments are spins alone, and a site's is that within a sphere whose radius is about 0.4 of its atom's shortest bond."], "caution": "Some of these results are doubtful; see the notes after them.", "values": {"magnetic_order": "ferromagnetic", "kind_of_order_is_decided_in_this_method": true, "net_moment_μB_per_formula_unit": 6.0, "magnetisation_T": 0.51, "site_moments_μB": {"Cr": 2.81, "S": -0.07}, "list_of_orders": [{"order": "parallel spins", "energy_meV_per_magnetic_atom": 0}, {"order": "spins opposed in 1/4 of the Cr–Cr pairs at 3.64 Å and half at 6.30 Å", "energy_meV_per_magnetic_atom": 13.4}, {"order": "spins opposed in 1/3 of the Cr–Cr pairs at 3.64 Å and 2/3 at 6.30 Å", "energy_meV_per_magnetic_atom": 17.1}, {"order": "spins opposed in 2/3 of the Cr–Cr pairs at 3.64 Å and 1/3 at 6.30 Å", "energy_meV_per_magnetic_atom": 42}]}, "measured": ["The measured magnetic order is ferromagnetic, at 2 K, by SQUID magnetometry, on single crystals (Hemberger et al., arXiv:cond-mat/0503434, 2005).", "The measured net moment is 6 μB per formula unit, at 2 K, by SQUID magnetometry, on a single crystal (Hemberger et al., 2005).", "A real order can be non-collinear, or repeat over a longer distance than any of the few arrangements that are calculated.", "A measured moment includes the orbital part, which a calculation without spin–orbit coupling leaves out.", "Measured: net moment 0.857 μB/atom (at 2 K, by SQUID magnetometry, on a single crystal).", "Measured: ordered moment 3 μB (normal cubic spinel, single crystal, for Cr, 2 K, SQUID magnetometry).", "Measured: saturation moment per atom 0.843 μB (spinel).", "Measured: saturation moment per atom 0.8286 μB (single crystal, 4.5 K, SQUID magnetometry at 1 T).", "Measured: saturation moment per atom 0.8571 μB."], "structure": {"origin_choice": 2, "cell": {"a": 10.284}, "sites": [["Cd", "8a", 0.125, 0.125, 0.125], ["Cr", "16d", 0.5, 0.5, 0.5], ["S", "32e", 0.2652, 0.2652, 0.2652]], "relaxed_in": "r²SCAN", "starting_structure": "a measured one from the Crystallography Open Database"}, "ground_state": {"method": "r²SCAN", "program": "dft", "energy_above_hull_meV_per_atom": 0}, "notes_on_the_results": {"notes": ["By their coarse meshes of k-points, the list's energies can be several meV off.", "This is the lowest state found from six collinear starts. The list's distances and energies, per Cr, are from rougher runs with fewer k-points, on the structure relaxed from parallel spins. With the two compared states relaxed and with the full k-points, the best other state lies 12.9 meV per Cr higher. The gap depends on the magnetic order: on the k-points of the final runs in r²SCAN, an order with opposed spins at +12.9 meV per Cr has a gap about 0.5 eV wider than the given order's. The list leaves out further states, from +49 up.", "Without a U, the gap in r²SCAN of a compound with moments on an open d shell can be several times too narrow."]}}